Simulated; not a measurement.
{"formula": "BiNiO3", "space_group": "R3", "property": "effective masses", "method": {"name": "r²SCAN+U without spin–orbit coupling or phonons, as the bare bands' conductivity masses, averaged over each edge's carriers at 300 K", "program": "The DFT code and BoltzTraP2 26.3.1", "known_error": "We have no test on magnets, whose masses depend strongly on the functional and the U."}, "notes": ["A carrier's mass is the harmonic mean over directions.", "The distance to the next band is the least at one k-point, among the states within 0.1 eV of the edge.", "A density-of-states mass is that of one band with both spins which would hold as many carriers.", "Spin–orbit coupling on its heavy atoms can change the masses markedly.", "The moments are held in their order, which a real crystal may have lost at 300 K. Another order, even of nearly the same energy, can halve or double a heavy mass.", "These masses can depend strongly on the U, and with the same U two codes differed by a quarter in one of our tests. Real carriers in such a crystal may hop as small polarons, which are left out.", "Coordinates of k are in the reciprocal axes of the conventional cell.", "The remaining notes are on the crystal's structure and ground state.", "In our tests on oxides of divalent Mn or Ni, the gap in r²SCAN with a U was mostly too narrow, by up to 1.8 eV.", "r²SCAN+U can choose the wrong magnetic order, or give one to a crystal that really has none."], "caution": "Some of these results are doubtful; see the notes after them.", "structure": {"cell": {"a": 5.439, "c": 14.417}, "sites": [["Bi", "3a", 0, 0, 0], ["Bi", "3a", 0, 0, 0.4866], ["Ni", "3a", 0, 0, 0.205], ["Ni", "3a", 0, 0, 0.7015], ["O", "9b", 0.0343, 0.6861, 0.2758], ["O", "9b", 0.0787, 0.356, 0.7708]], "relaxed_in": "r²SCAN+U (U = 2.4 eV on Ni)", "starting_structure": "a calculated one from the Alexandria database"}, "values": {"electron_mass_mₑ": 2.0, "electron_masses_by_direction_mₑ": {"in the ab plane": 1.6, "along c": 3.6}, "electron_density_of_states_mass_mₑ": 1.8, "effective_density_of_conduction_states_at_300_K_per_cm3": 5.8e+19, "conduction_bottom_at": "Γ", "distance_to_the_next_conduction_band_of_its_spin_eV": 2.37, "distance_to_the_conduction_bottom_of_the_other_spin_eV": 0.01, "hole_mass_mₑ": 2.8, "hole_masses_by_direction_mₑ": {"in the ab plane": 3.7, "along c": 1.9}, "hole_density_of_states_mass_mₑ": 5.1, "effective_density_of_valence_states_at_300_K_per_cm3": 2.9e+20, "valence_top_at": "near k = (0.27, −0.18, 1.48)", "distance_to_the_next_valence_band_of_its_spin_eV": 0.66, "distance_to_the_valence_top_of_the_other_spin_eV": 0.12}, "ground_state": {"method": "r²SCAN+U", "program": "dft", "energy_above_hull_meV_per_atom": 37, "magnetic_order": "ferrimagnetic"}, "notes_on_the_results": {"notes": ["The gap of these bands, 0.92 eV, is well under HSE06's, 1.62, but HSE06 can overstate the gaps of such compounds, so either may be the nearer.", "The remaining notes are on the crystal's structure and ground state.", "Its opposed Ni moments are equal, as in an antiferromagnet, and it counts as ferrimagnetic only because no symmetry relates their sites."]}, "run_times": {"this_property": ["r²SCAN+U single point with band energies, 6 runs (10 atoms, 7×7×7 k-mesh, spin-polarised): from 7 s (bands at 1 k-point) to 27 s (bands at 281 k-points) on 16 vCPUs (AMD EPYC), summing to 1.8 min.", "BoltzTraP2, band interpolation and Boltzmann transport (10 atoms, 4 bands, 575 irreducible k-points): 7 s on 4 vCPUs (Intel Xeon).", "Together these used 30 vCPU-minutes."]}}